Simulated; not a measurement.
{"formula": "Na2Nb2(P2O7)3", "space_group": "P6_3/m", "property": "surface energy and band edges", "of": {"face": "(0 0 0 1)", "termination": "half a plane of Na, with Nb at 0.33 Å beneath it as cut"}, "method": {"name": "r²SCAN on a slab, with HSE06 for the band edges that are marked so", "program": "dft", "known_error": "In our tests on ten faces, ionisation energies were on average 0.4 eV off in HSE06 and 0.8 in r²SCAN, and up to 1.1 and 1.7 too low (MgO), and seven faces' affinities 0.3 and 0.4 eV off on average, and up to 0.9 and 1.2; the surface energy is untested."}, "notes": ["The band edges are the crystal's own, and leave out the face's states in the gap.", "The cut leaves half of one plane on each side, and a face that ends in a whole plane can have very different values.", "The cut breaks 8.4 Nb–O (1.97 Å) and 4.2 Na–O (2.37 Å) bonds per nm², for the two new faces together.", "The slab is bare and stoichiometric. A learned potential (PET-OMat) chose its cut and starting positions, from which r²SCAN relaxed it, with its middle held. A reconstruction may have been missed.", "The remaining notes are on the crystal's structure and ground state.", "In a wide-gap oxide of Ti, V, Nb, Ta, Mo or W, the gap in r²SCAN is typically 0 to 15% below the measured edge of absorption, by our tests."], "caution": "Some of these results are doubtful; see the notes after them.", "values": {"surface_energy_J_per_m2": 1.11, "ionisation_energy_eV": 7.1, "electron_affinity_eV": 3.84, "ionisation_energy_hse06_eV": 7.92, "electron_affinity_hse06_eV": 3.58, "gap_at_face_eV": 2.04, "filled_surface_states_above_valence_top_eV": 0.49, "empty_surface_states_below_conduction_bottom_eV": 0.74, "tensile_surface_stress_averaged_over_directions_N_per_m": -0.5, "outer_atoms_move_out_from_slab_middle_A": {"Na": -0.24}}, "structure": {"cell": {"a": 9.098, "c": 12.652}, "sites": [["Na", "2a", 0, 0, 0.25], ["Na", "2b", 0, 0, 0], ["Nb", "4f", "1/3", "2/3", 0.0264], ["P", "12i", 0.0223, 0.36, 0.6346], ["O", "6h", 0.4432, 0.3786, 0.25], ["O", "12i", 0.0419, 0.2096, 0.6265], ["O", "12i", 0.1433, 0.5104, 0.5647], ["O", "12i", 0.1612, 0.6771, 0.1134]], "relaxed_in": "r²SCAN", "starting_structure": "a calculated one from the Materials Project", "slab": {"atoms": 248, "thickness_A": 25.3, "surface_cell": {"a": 9.1, "b": 15.76, "gamma": 90.0}}}, "ground_state": {"method": "r²SCAN", "program": "dft", "energy_above_hull_meV_per_atom": 0, "magnetic_order": "none"}, "notes_on_the_results": {"notes": ["Relaxing moves O atoms by up to 1.9 Å, so the values are of a face that has rearranged, and may no longer end as it was cut.", "The surface stress isn't converged with thickness: a thinner slab gives -0.2 N/m.", "Another cut of this face, which the learned potential puts about as low or lower, wasn't calculated to the end or failed a check."]}, "run_times": {"this_property": ["The learned potential PET-OMat, first guess at the structure, which DFT may not use (62 atoms): 17 s on 4 vCPUs (AMD EPYC).", "The learned potential PET-OMat, screening and relaxations of candidate slabs, 6 runs: from 13 s (at most 128 atoms) to 29 min (at most 200 atoms, 6 faces) on 16 vCPUs (AMD EPYC), summing to 65 min.", "r²SCAN single point, 24 runs: from 14 s (62 atoms, 24 k-points) to 17 min (186 atoms, 24 k-points, cell with vacuum) on 16 vCPUs (Intel Xeon), summing to 88 min.", "r²SCAN relaxation in a fixed cell, 6 runs (4 k-points, cell with vacuum): from 2.8 min (124 atoms, 11 steps) to 8.5 min (248 atoms, 10 steps) on 16 vCPUs (Intel Xeon), summing to 35 min.", "r²SCAN single point with band energies, 4 runs: from 19 s (62 atoms, 18 k-points, bands at 1 k-point) to 11 min (310 atoms, 4 k-points, bands at 12 k-points, cell with vacuum) on 16 vCPUs (Intel Xeon), summing to 24 min.", "r²SCAN single point with band energies (62 atoms, 2×2×2 k-mesh, bands at 1 k-point): 35 s on 4 vCPUs (Intel Xeon).", "HSE06 single point (62 atoms, 2×2×2 k-mesh): 31 s on 32 vCPUs (Intel Xeon).", "HSE06 single point, 2 runs (cell with vacuum): 3.6 min (124 atoms, 2 k-points) and 7.2 min (186 atoms, 1 k-point) on 16 vCPUs (Intel Xeon).", "Together these used 60 vCPU-hours.", "These runs were for 7 cuts of its faces together."]}}